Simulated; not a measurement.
{"formula": "KCuPdF6", "space_group": "P2", "property": "refractive index and optical absorption", "method": {"name": "r²SCAN by independent particles, moved to HSE06's gap, without excitons, local fields, phonons or spin–orbit coupling", "program": "dft", "known_error": "We have no test on magnets, and in our tests on 54 other crystals with direct gaps over 1.2 eV, it missed the refractive index measured below the gap by 3% on average."}, "notes": ["The onsets share the error of HSE06's gap. In our tests on 44 magnetic insulators of 3d metals, HSE06 missed the measured gap, mostly an edge of absorption, by 0.7 eV on average, and was usually too wide.", "The remaining notes are on the crystal's structure and ground state.", "r²SCAN can choose the wrong magnetic order, or give one to a crystal that really has none."], "caution": "Some of these results are doubtful; see the notes after them.", "values": {"refractive_index_at_long_wavelengths": 1.59, "electronic_permittivity": 2.53, "refractive_index_at_589_nm": 1.73, "refractive_index_at_589_nm_by_polarisation": {"along c": 1.54, "along a": 1.75, "along b": 1.9}, "birefringence_at_long_wavelengths": 0.123, "birefringence_at_589_nm": 0.362, "abbe_number": null, "onset_of_direct_absorption_at_1_per_μm_eV": 2.1, "onset_above_band_gap_eV": 0.03, "onset_of_direct_absorption_at_10_per_μm_eV": 3.93, "direct_absorption_at_589_nm_per_μm": 1.8, "efficiency_of_an_ideal_solar_cell_0.5_μm_thick_by_direct_absorption_percent": 12.3}, "structure": {"cell": {"a": 5.445, "b": 9.349, "c": 5.681, "beta": 90.56}, "sites": [["K", "1a", 0, 0, 0], ["K", "1c", 0.5, 0.4782, 0], ["Cu", "1b", 0, 0.6594, 0.5], ["Cu", "1d", 0.5, 0.1564, 0.5], ["Pd", "1b", 0, 0.3289, 0.5], ["Pd", "1d", 0.5, 0.8236, 0.5], ["F", "2e", 0.1283, 0.487, 0.6973], ["F", "2e", 0.1474, 0.1832, 0.7006], ["F", "2e", 0.2094, 0.8153, 0.6938], ["F", "2e", 0.288, 0.6693, 0.3168], ["F", "2e", 0.3445, 0.2981, 0.3107], ["F", "2e", 0.3627, 0.9992, 0.3169]], "relaxed_in": "r²SCAN", "starting_structure": "a calculated one from the Alexandria database"}, "ground_state": {"method": "r²SCAN", "program": "dft", "energy_above_hull_meV_per_atom": 64, "magnetic_order": "antiferromagnetic"}, "notes_on_the_results": {"notes": ["Every transition is moved up by 1.94 eV, which makes the least direct gap 2.10 eV, as in HSE06. The band gap in HSE06 is 2.07 eV, and without phonons nothing is absorbed between the two.", "The transition across r²SCAN's least direct gap is forbidden or nearly so: its Kane energy 2|p|²/m is under 0.01 eV. No transition at that point up to 3.0 eV higher has a mean Kane energy of 1 eV.", "Some polarisation reaches 1 per μm at 2.10 eV, but from 2.51 to 2.69 eV none does, and only at 4.31 eV do they all. The first polarisation lies along b and the last at 10° from c, 90° apart. In between, the strongest absorption falls back to 0.00 per μm, at 2.62 eV.", "Up to 9 eV, the mean ε₂, smoothed by 0.1 eV, has 6 peaks, of which the lowest in energy and the most prominent are 0.33 at 2.2 eV, 0.65 at 4.3 eV, 2.2 at 6.5 eV and 3.3 at 7.5 eV.", "Light of 589 nm lies above the direct gap, so the index there is the real part of a complex one, which we haven't tested and which can change fast with the wavelength. The mean index doesn't rise from 656 nm to 486, where it is 1.65 and 1.65, so it has no Abbe number.", "Sunlight (AM1.5G) offers 13.1 mA/cm² above the band gap of 2.07 eV, of which a film 500 nm thick on a mirror, with no reflection at its front, absorbs 7.6. With only the radiative loss of a perfect absorber with that gap, a film's efficiency would be 12.3%. That is as uncertain as the absorption near the edge.", "The shift exceeds the gap that it corrects, so the strength of the absorption near the edge is uncertain. Where that absorption is strong, the index is uncertain too, even at long wavelengths. In a magnet one shift for all transitions is crude, and those within an ion's own shell, which colour many such crystals, are missing.", "A weaker band lies below the main absorption, and the onset at 1 per μm may be either's.", "The remaining notes are on the crystal's structure and ground state.", "The crystal's relaxation began in space group P312 with 9 atoms in the primitive cell, and didn't keep that symmetry.", "Without a U, the gap in r²SCAN of a compound with moments on an open d shell can be several times too narrow."]}, "run_times": {"this_property": ["HSE06 single point with band energies (36 atoms, 16 k-points, bands at 3 k-points, spin-polarised): 2.5 min on 32 vCPUs (Intel Xeon).", "r²SCAN single point with independent-particle optics (36 atoms, 96 k-points, 48-point k-mesh for the optics, 314 bands, k·p interpolation between the k-points, spin-polarised): 8.8 min on 16 vCPUs (Intel Xeon).", "r²SCAN single point with independent-particle optics (36 atoms, 96 k-points, 1 k-point for the optics, 62 empty bands, spin-polarised): 5.4 min on 16 vCPUs (Intel Xeon).", "Together these used 5.1 vCPU-hours."]}}